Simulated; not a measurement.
{"formula": "Fe5Rh6Pt", "space_group": "Cmmm", "property": "plasma frequency and Fermi velocity", "method": {"name": "r²SCAN", "program": "The DFT code and BoltzTraP2 26.3.1", "known_error": "In our tests on 28 metals, its plasma frequencies missed the measured ones by 13% in the median and were mostly too high, most of all in the magnets Fe and FeSn, at 1.7 and 2.6 times the measured."}, "notes": ["BoltzTraP2 interpolated the bands from 4048 irreducible k-points. The sums over the Fermi surface are at 300 K, without spin–orbit coupling. The plasma frequency is Drude's, unscreened. All electrons are taken to have one mean free path λ, which isn't calculated. Correlations that make electrons heavier are left out.", "These are the figures of the magnetic order that is given, and can change much with that order.", "The remaining notes are on the crystal's structure and ground state.", "r²SCAN puts the magnetic metals Cr, Fe and Co too low in energy beside many of their compounds, so one that has been made can seem unstable, most of all where that element is among its competing phases.", "The magnetic orders were compared without spin–orbit coupling, which is strong on Rh, and can change which is lowest.", "r²SCAN can give a metal moments that are too large, or that the real one lacks, and can choose the wrong order."], "caution": "The crystal's structure or ground state is in some doubt; see the notes after the results.", "values": {"plasma_frequency_eV": 4.44, "rms_fermi_velocity_1e5_m_per_s": 4.45, "resistivity_times_mean_free_path_1e-16_ohm_m2": 15.1, "lowest_plasma_frequency_eV": 4.4, "highest_plasma_frequency_eV": 4.5, "resistivity_times_mean_free_path_along_best_axis_1e-16_ohm_m2": 14.1, "resistivity_times_mean_free_path_along_worst_axis_1e-16_ohm_m2": 16.0, "spin_polarisation_of_current_percent": 69}, "structure": {"cell": {"a": 4.234, "b": 12.713, "c": 6.108}, "sites": [["Fe", "2a", 0, 0, 0], ["Fe", "4i", 0, 0.3327, 0], ["Fe", "4j", 0, 0.3404, 0.5], ["Rh", "4l", 0, 0.5, 0.23], ["Rh", "8n", 0, 0.1718, 0.2444], ["Pt", "2d", 0, 0, 0.5]], "relaxed_in": "r²SCAN", "starting_structure": "a calculated one from the Alexandria database"}, "ground_state": {"method": "r²SCAN", "program": "dft", "energy_above_hull_meV_per_atom": 37, "magnetic_order": "ferromagnetic"}, "notes_on_the_results": {"notes": ["The plasma frequency is 4.50 eV along c, 4.41 along a and 4.40 along b, with a root mean square of 4.44.", "The resistivity times λ is 14.1 × 10⁻¹⁶ Ω m² along c, 15.3 along a and 16.0 along b, with a harmonic mean of 15.1.", "The mean plasma frequency is 4.09 eV for the majority spin and 1.73 eV for the minority spin, which add in squares. In these sums the two spins have 0.13 and 0.39 states per eV and atom, with root-mean-square velocities of 8.28 and 2.00 × 10⁵ m/s. With one relaxation time, the current's spin polarisation is 69%, in favour of the majority spin.", "The remaining notes are on the crystal's structure and ground state.", "The crystal's relaxation moved far from the starting structure."]}, "run_times": {"this_property": ["r²SCAN single point with band energies, 26 runs (12 atoms, 540 k-points, spin-polarised): from 23 s (bands at 293 k-points) to 81 s (bands at 276 k-points) on 16 vCPUs, summing to 15 min.", "BoltzTraP2, band interpolation and Boltzmann transport, 4 runs (12 atoms, 17 bands): from 23 s (220 irreducible k-points) to 36 s (1,463 irreducible k-points) on 4 vCPUs (Intel Xeon), summing to 1.9 min.", "BoltzTraP2, band interpolation and Boltzmann transport (12 atoms, 17 bands, 4,048 irreducible k-points): 78 s on 32 vCPUs (Intel Xeon).", "Together these used 4.9 vCPU-hours."]}}